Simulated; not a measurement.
{"formula": "Ca5Ge2Si", "space_group": "I4/mcm", "property": "electric field gradients and quadrupole couplings", "method": {"name": "r²SCAN", "program": "dft", "known_error": "In our tests on 74 crystals, 83 quadrupole couplings of various elements lay typically 10% from the measured ones, and within 25% four times in five, though small ones can be far off."}, "notes": ["The gradients are for atoms at rest. Vzz is the tensor's principal value of largest size. A coupling is the size of eQVzz/h, for the isotope's tabulated quadrupole moment Q (Stone, IAEA, INDC(NDS)-0833, 2021). A site's number counts its element's sites in the structure's order."], "caution": "Some of these results are doubtful; see the notes after them.", "values": {"sites": {"Ca1": {"Vzz_1e21_V_per_m2": 4.51, "asymmetry": 0.0, "Vzz_axis": "along c", "isotope": "43Ca", "quadrupole_coupling_size_MHz": 4.45, "highest_NQR_line_MHz": 0.954}, "Ca2": {"Vzz_1e21_V_per_m2": 1.81, "asymmetry": 0.28, "Vzz_axis": "towards a neighbouring Ge", "isotope": "43Ca", "quadrupole_coupling_size_MHz": 1.79, "highest_NQR_line_MHz": 0.38}, "Ge": {"Vzz_1e21_V_per_m2": 11.3, "asymmetry": 0.35, "isotope": "73Ge", "quadrupole_coupling_size_MHz": 53.7, "highest_NQR_line_MHz": 8.86}, "Si": {"Vzz_1e21_V_per_m2": -0.62, "asymmetry": 0.0}}}, "structure": {"cell": {"a": 7.688, "c": 14.752}, "sites": [["Ca", "4c", 0, 0, 0], ["Ca", "16l", 0.1797, 0.6797, 0.1394], ["Ge", "8h", 0.3827, 0.8827, 0], ["Si", "4a", 0, 0, 0.25]], "relaxed_in": "r²SCAN", "starting_structure": "a calculated one from the Alexandria database"}, "ground_state": {"method": "r²SCAN", "program": "dft", "energy_above_hull_meV_per_atom": 33, "magnetic_order": "none"}, "notes_on_the_results": {"notes": ["At Ge and Si, a coarser mesh of k-points may change the gradient by up to a quarter, or by 0.04 × 10²¹ V/m² where it is small."]}, "run_times": {"this_property": ["r²SCAN single point with electric field gradients (16 atoms, 432 k-points): 14 s on 16 vCPUs (AMD EPYC).", "r²SCAN single point with electric field gradients (16 atoms, 200 k-points): 25 s on 4 vCPUs (Intel Xeon).", "Together these used 5.4 vCPU-minutes."]}}